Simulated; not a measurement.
{"series": "Loss of NHtBu from Ge(NHtBu)Z3 as a radical, in the gas", "what_changes": "the ligand Z, which stays", "about": "These values are gathered from the members' own records, and the series may have further members that aren't given here. A pair of members is compared in the methods that have both. The methods disagree on it if two put it in opposite orders, each by more than any stated margin, and it's otherwise too close to tell if one is within that margin. Signs are counted likewise. A percentage is null where the mean size is within the margin. Agreement between methods doesn't show that they're right.", "quantities": [{"quantity": "the reaction's enthalpy at 298 K, in kJ/mol", "methods_and_checks": ["Single points, in Gaussian bases, on PBE0-D3(BJ) structures, with shared vibrational and spin–orbit terms. CCSD(T) is in a triple-zeta basis, with MP2's correction to quadruple zeta. A member may never have been made. The check that follows covers only the members that are marked as within it. On 36 measured main-group bond enthalpies (nearly all to H, halogens or alkyls, and none of them to Ga or In), ωB97M-V is off by a mean of 10 kJ/mol (3.1%), and passes the marks that were set beforehand."], "members": [{"member": "GeH3(NHtBu) (Z = H)", "ωB97M-V": 320.8, "PBE0-D3(BJ)": 310.7, "r²SCAN-D4": 296.8, "ωB97M(2)": 330.9, "CCSD(T)": 327.5}, {"member": "GeMe3(NHtBu) (Z = Me)", "ωB97M-V": 343.3, "PBE0-D3(BJ)": 328.8, "r²SCAN-D4": 315.9, "ωB97M(2)": 352.0, "CCSD(T)": 350.3}, {"member": "GeCl3(NHtBu) (Z = Cl)", "ωB97M-V": 328.3, "PBE0-D3(BJ)": 315.0, "r²SCAN-D4": 299.5, "ωB97M(2)": 342.6, "CCSD(T)": 341.9}, {"member": "Ge(NHtBu)4 (Z = NHtBu, tert-butylamido)", "ωB97M-V": 321.0, "PBE0-D3(BJ)": 299.8, "r²SCAN-D4": 276.5, "ωB97M(2)": 324.8}], "agreement": {"margin": 4.0, "all methods": {"on_each_member's_sign": {"agree": 4, "disagree": 0}, "on_each_pair's_order": {"agree": 4, "disagree": 0, "too_close_to_tell": 2}}, "PBE0-D3(BJ) against ωB97M-V": {"on_each_member's_sign": {"agree": 4, "disagree": 0}, "on_each_pair's_order": {"agree": 5, "disagree": 0, "too_close_to_tell": 1}, "mean_difference": -14.8, "mean_absolute_difference_as_percent_of_the_mean_size": 4.5, "mean_absolute_difference_in_changes_between_members_as_percent_of_their_mean_size": 46.1}, "r²SCAN-D4 against ωB97M-V": {"on_each_member's_sign": {"agree": 4, "disagree": 0}, "on_each_pair's_order": {"agree": 4, "disagree": 0, "too_close_to_tell": 2}, "mean_difference": -31.2, "mean_absolute_difference_as_percent_of_the_mean_size": 9.5, "mean_absolute_difference_in_changes_between_members_as_percent_of_their_mean_size": 84.1}, "ωB97M(2) against ωB97M-V": {"on_each_member's_sign": {"agree": 4, "disagree": 0}, "on_each_pair's_order": {"agree": 5, "disagree": 0, "too_close_to_tell": 1}, "mean_difference": 9.22, "mean_absolute_difference_as_percent_of_the_mean_size": 2.8, "mean_absolute_difference_in_changes_between_members_as_percent_of_their_mean_size": 44.0}, "CCSD(T) against ωB97M-V": {"on_each_member's_sign": {"agree": 3, "disagree": 0}, "on_each_pair's_order": {"agree": 3, "disagree": 0}, "mean_difference": 9.1, "mean_absolute_difference_as_percent_of_the_mean_size": 2.8, "mean_absolute_difference_in_changes_between_members_as_percent_of_their_mean_size": 30.7}}}, {"quantity": "the length of the bond that breaks, in Å", "methods_and_checks": ["Relaxed in PBE0-D3(BJ), in the DFT code. On 33 measured gas-phase bond lengths, PBE0-D3(BJ) is off by a mean of 0.009 Å (0.5%), and passes the marks that were set beforehand."], "members": [{"member": "GeH3(NHtBu) (Z = H)", "PBE0-D3(BJ)": 1.835}, {"member": "GeMe3(NHtBu) (Z = Me)", "PBE0-D3(BJ)": 1.846}, {"member": "GeCl3(NHtBu) (Z = Cl)", "PBE0-D3(BJ)": 1.79}, {"member": "Ge(NHtBu)4 (Z = NHtBu, tert-butylamido)", "PBE0-D3(BJ)": 1.836}]}]}